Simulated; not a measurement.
{"formula": "CaIrSi3", "space_group": "I4mm", "property": "surface energy and work function", "of": {"face": "(0 0 1)", "terminations": ["half a plane of Ca, with Si at 0.89 Å beneath it as cut", "half a plane of Ca, with Ir at 1.46 Å beneath it as cut"]}, "method": {"name": "r²SCAN on a slab", "program": "dft", "known_error": "In our r²SCAN tests, work functions were 0.2 eV too low on average and up to 0.7 (37 faces of 16 crystals), and five elements' mean surface energies within 21% of measurement; compounds' are untested."}, "notes": ["The surface stress is rough: in our test on one face of a metal, it went from 0.8 to 1.9 N/m with the mesh and the thickness.", "The cut leaves half of one plane on each side, and a face that ends in a whole plane can have very different values.", "The cut breaks 34.3 Ca–Si (3.09 to 3.31 Å), 11.4 Ca–Ir (3.30 Å) and 5.7 Ir–Si (2.35 Å) bonds per nm², for the two new faces together.", "The slab's two sides differ, so its energy and stress are their means, and any pair of numbers is in the order of the terminations.", "The slab is bare and stoichiometric. A learned potential (PET-OMat) chose its cut and starting positions, from which r²SCAN relaxed it, with its middle held. A reconstruction may have been missed, and no other thickness was tried.", "The values leave out spin–orbit coupling."], "structure": {"cell": {"a": 4.184, "c": 9.884}, "sites": [["Ca", "2a", 0, 0, 0], ["Ir", "2a", 0, 0, 0.3523], ["Si", "2a", 0, 0, 0.5901], ["Si", "4b", 0, 0.5, 0.2405]], "relaxed_in": "r²SCAN", "starting_structure": "a calculated one from the Materials Project", "slab": {"atoms": 30, "thickness_A": 14.8, "surface_cell": {"a": 5.92, "b": 5.92, "gamma": 90.0}}}, "values": {"mean_surface_energy_J_per_m2": 1.56, "work_function_eV": [3.06, 2.55], "mean_tensile_surface_stress_averaged_over_directions_N_per_m": 1.0, "outer_atoms_move_out_from_slab_middle_A": [{"Ca": -0.17}, {"Ca": -0.35}]}, "ground_state": {"method": "r²SCAN", "program": "dft", "energy_above_hull_meV_per_atom": 0, "magnetic_order": "none"}, "notes_on_the_results": {"notes": ["Another cut of this face gives 1.57 J/m², as the mean of its two sides."]}, "run_times": {"this_property": ["The learned potential PET-OMat, first guess at the structure, which DFT may not use (5 atoms): 8 s on 4 vCPUs (AMD EPYC).", "The learned potential PET-OMat, screening and relaxations of candidate slabs, 3 runs (at most 112 atoms): from 39 s (1 face) to 2.5 min (12 faces) on 16 vCPUs (AMD EPYC), summing to 4.1 min.", "r²SCAN relaxation in a fixed cell, 5 runs (cell with vacuum): from 8 s (15 atoms, 81 k-points, 4 steps) to 1.9 min (40 atoms, 35 k-points, 4 steps) on 16 vCPUs (AMD EPYC), summing to 4.3 min.", "r²SCAN single point, 7 runs: from 25 s (5 atoms, 2,418 k-points) to 2.5 min (40 atoms, 70 k-points, cell with vacuum) on 16 vCPUs, summing to 6.5 min.", "r²SCAN single point, 3 runs: from 25 s (15 atoms, 169 k-points, cell with vacuum) to 55 s (5 atoms, 2,873 k-points) on 4 vCPUs (AMD EPYC), summing to 2.0 min.", "Together these used 4.1 vCPU-hours.", "These runs were for 5 cuts of its faces together."]}}